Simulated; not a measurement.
{"molecule": "ZrMeF", "what": "The cross section and rate for the ionisation of fluoro(methyl)zirconium by electrons, with its polarisability, in the gas", "formula": "CH3FZr", "ligands": {"Me": "methyl"}, "about": "Each species is calculated as one molecule in vacuum, in its lowest form found. Molecules are chosen to fill series, and some have never been made.", "series": ["The ions of MMeF, in the gas", "The ions of ZrFX, in the gas", "The ions of ZrMeX, in the gas", "The ions of ZrMe₂₋ₙFₙ, in the gas", "The ions of ZrMeFₙ, in the gas"], "method": {"structure": "The lowest form found of the neutral, a triplet, from starts that the learned potential OrbMol-v2 proposed. It was relaxed in ωB97X-D3(BJ), in PySCF.", "cross_section": "The binary-encounter-Bethe (BEB) model of Kim and Rudd (Phys. Rev. A 50, 3954), a formula with no fitted constant, on the binding and kinetic energies of Hartree–Fock orbitals from PySCF 2.15.1. Those are in def2-TZVP. The level with the largest share (99%) of the orbital that ωB97X-D3(BJ)'s ion lacks is moved to ωB97M-V's vertical ionisation energy, as is any that lies above that, and the others keep Hartree–Fock's energies, which are often too deep. The rates depend strongly on those levels, so they're rougher than the peak. It's the total over all the ions that a collision gives, but leaves out excitation followed by autoionisation. Orbitals of like energies are listed together. Atoms beyond Ne have that basis uncontracted, and SBKJC core potentials, after Huo and Kim (Chem. Phys. Lett. 319, 576). Ionisation from those cores is left out.", "on_G₀W₀'s_levels": "The same sum, on ωB97X-D3(BJ)'s orbitals in that basis, with their binding energies from PySCF's G₀W₀ (density-fitted, by analytic continuation), and with no level moved. Each estimates a band of the photoelectron spectrum, without spin–orbit coupling, though beyond about 20 eV a real band often breaks up into satellites. Levels that DFT puts deeper than 40 eV only keep DFT's energies, and are marked so. A level's make-up is Löwdin's, in the free atoms' orbitals. Each spin has levels of its own, which only roughly stand for the ion's multiplets.", "dipole_and_polarisability": "ωB97M-V without its VV10 term, in PySCF, with all electrons in x2c-TZVPPall and diffuse functions. The polarisability is the electronic part alone, from the dipole in small static fields."}, "checks_against_measurements": ["On 1 measured peak cross section of a transition metal's compound, BEB on Hartree–Fock's levels is off by 0.30 Å² (2.0%), but that is too few to judge. BEB on G₀W₀'s levels is off by 9.7%.", "The rates, and the cross sections away from the peak, aren't checked.", "On 23 measured first photoelectron bands of transition metals' compounds (mostly closed shells), G₀W₀ is off by a mean of 0.25 eV (2.6%) and at most 0.7 eV, which passes the limit of 5% that was set beforehand. Their deeper levels aren't checked.", "On 16 measured polarisabilities (of hydrides, halides, three metallocenes and OsO4), ωB97M-V is off by a mean of 0.31 Å³ (3.6%), which passes the limit of 6% that was set beforehand, as do its trends. It had no case like this one, so this counts as unchecked."], "doubts": ["Some of these results are doubtful; see the notes after them."], "vertical_ionisation_energy_eV": {"ωB97M-V": 6.75, "PBE0-D3(BJ)": 6.87, "r²SCAN-D4": 6.87, "B2GP-PLYP-D3(BJ)": 6.81, "CCSD(T)": 6.91}, "Hartree–Fock_orbitals_[binding_eV,kinetic_eV,electrons]": [[7.1, 16.0, 1, "moved to the ionisation energy"], [8.6, 37.4, 1], [10.6, 31.7, 2], [14.5, 25.1, 4], [16.5, 79.0, 4], [17.0, 82.3, 2], [24.6, 33.0, 2], [38.6, 75.9, 1], [39.1, 84.3, 1], [39.9, 41.9, 2], [42.1, 40.7, 2], [43.2, 71.6, 1], [43.7, 63.3, 1], [67.8, 27.8, 1], [69.2, 27.5, 1], [304.2, 435.9, 2], [714.0, 1013.4, 2]], "BEB_cross_section_Å²": {"8 eV": 0.325, "10 eV": 0.926, "12 eV": 1.65, "15 eV": 2.66, "20 eV": 4.54, "30 eV": 6.95, "50 eV": 8.72, "70 eV": 9.07, "100 eV": 8.79, "200 eV": 7.03, "500 eV": 4.19, "1000 eV": 2.56}, "its_peak": {"eV": 72, "Å²": 9.07}, "BEB_rate_coefficient_for_Maxwellian_electrons_m³_per_s": {"kT = 2 eV": {"value": 1e-15, "with_the_methods'_highest_and_lowest_ionisation_energies": [9.3e-16, 1e-15]}, "kT = 3 eV": {"value": 4.8e-15, "with_the_methods'_highest_and_lowest_ionisation_energies": [4.5e-15, 4.8e-15]}, "kT = 5 eV": {"value": 2e-14, "with_the_methods'_highest_and_lowest_ionisation_energies": [2e-14, 2e-14]}, "kT = 10 eV": {"value": 7.8e-14, "with_the_methods'_highest_and_lowest_ionisation_energies": [7.7e-14, 7.8e-14]}}, "on_G₀W₀'s_levels": {"G₀W₀_levels_[binding_eV,kinetic_eV,electrons,make-up]": [[6.9, 18.5, 1, "59% Zr 5s, 34% Zr 4d"], [7.0, 36.8, 1, "92% Zr 4d"], [9.8, 32.9, 2, "69% C 2p"], [13.7, 26.3, 2, "56% C 2p, 37% H 1s"], [13.7, 30.3, 2, "54% C 2p, 35% H 1s"], [14.4, 78.2, 4, "90% F 2p"], [14.8, 80.3, 2, "84% F 2p"], [21.5, 33.8, 2, "51% C 2s, 41% H 1s"], [33.9, 100.2, 2, "75% F 2s"], [36.1, 41.2, 2, "99% Zr 4p"], [37.3, 40.7, 2, "99% Zr 4p"], [38.2, 49.1, 2, "79% Zr 4p"], [60.5, 27.8, 2, "98% Zr 4s", "DFT's"], [278.4, 435.5, 2, "99% C 1s", "DFT's"], [672.7, 1012.9, 2, "100% F 1s", "DFT's"]], "BEB_cross_section_Å²": {"8 eV": 0.376, "10 eV": 1.12, "12 eV": 1.98, "15 eV": 3.23, "20 eV": 5.46, "30 eV": 8.13, "50 eV": 10.1, "70 eV": 10.4, "100 eV": 10.1, "200 eV": 7.99, "500 eV": 4.74, "1000 eV": 2.89}, "its_peak": {"eV": 70, "Å²": 10.4}, "BEB_rate_coefficient_for_Maxwellian_electrons_m³_per_s": {"kT = 2 eV": 1.2e-15, "kT = 3 eV": 5.8e-15, "kT = 5 eV": 2.4e-14, "kT = 10 eV": 9.3e-14}, "agreement": "Its first level, at 6.92 eV, is 3% above ωB97M-V's vertical ionisation energy. Its peak is 15% above that on Hartree–Fock's levels, and its rate at kT = 3 eV is 20% above theirs."}, "in_ωB97M-V": {"dipole_moment_D": 2.13, "mean_polarisability_Å³": 14.0}, "atoms_in_ωB97X-D3(BJ)_Å": "Zr 0.000 0.000 0.000; C 1.937 0.105 -1.067; H 1.754 0.181 -2.150; H 2.592 0.934 -0.784; H 2.495 -0.830 -0.901; F -0.519 1.283 1.323", "notes_on_the_results": {"doubts": ["The singlet of ZrMeF lies too close to its triplet to be sure of its spin."]}, "run_times": ["ωB97X-D3(BJ) relaxations of a neutral species, with its vibrations, and its single points in four functionals and with spin–orbit coupling, and its ions at that structure, its Hartree–Fock orbitals and its dipole in small fields, in PySCF (6 atoms): 1,134 s on 4 vCPUs (AMD EPYC).", "ωB97X-D3(BJ) single points of a neutral and its cation, with the neutral's Hartree–Fock orbitals and G0W0 levels, in PySCF (6 atoms): 25 s on 4 vCPUs (AMD EPYC)."]}